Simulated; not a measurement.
{"formula": "Ba5RhBr5", "space_group": "C2/m", "property": "effective masses", "method": {"name": "r²SCAN+rVV10 without spin–orbit coupling or phonons, as the bare bands' conductivity masses, averaged over each edge's carriers at 300 K", "program": "The DFT code and BoltzTraP2 26.3.1"}, "notes": ["A carrier's mass is the harmonic mean over directions.", "The distance to the next band is the least at one k-point, among the states within 0.1 eV of the edge.", "The masses are averaged over magnetic domains.", "The moments are held in their order, which a real crystal may have lost at 300 K. Another order, even of nearly the same energy, can halve or double a heavy mass.", "The remaining notes are on the crystal's structure and ground state.", "r²SCAN+rVV10 can choose the wrong magnetic order, or give one to a crystal that really has none."], "caution": "Some of these results are doubtful; see the notes after them.", "values": {"electron_mass_mₑ": 3.2, "electron_masses_by_direction_mₑ": {"at 2° from [101]": 1.8, "at 21° from c": 4.8, "along b": 5.1}, "electron_density_of_states_mass_mₑ": 4.6, "effective_density_of_conduction_states_at_300_K_per_cm3": 2.5e+20, "distance_to_the_next_conduction_band_of_its_spin_eV": 0.0, "hole_mass_mₑ": 0.99, "hole_masses_by_direction_mₑ": {"along b": 0.52, "at 22° from [101]": 1.0, "at 6° from [10−1]": 6.6}, "hole_density_of_states_mass_mₑ": 1.3, "effective_density_of_valence_states_at_300_K_per_cm3": 3.5e+19, "distance_to_the_next_valence_band_of_its_spin_eV": 0.07}, "structure": {"cell": {"a": 15.11, "b": 6.576, "c": 9.315, "beta": 107.12}, "sites": [["Ba", "2a", 0, 0, 0], ["Ba", "4i", 0.3467, 0, 0.6862], ["Ba", "4i", 0.3639, 0, 0.1519], ["Rh", "2b", 0, 0.5, 0], ["Br", "2d", 0, 0.5, 0.5], ["Br", "4i", 0.1777, 0, 0.8461], ["Br", "4i", 0.1928, 0, 0.333]], "relaxed_in": "r²SCAN+rVV10", "starting_structure": "a calculated one from the Alexandria database"}, "ground_state": {"method": "r²SCAN+rVV10", "program": "dft", "energy_above_hull_meV_per_atom": 44, "magnetic_order": "antiferromagnetic"}, "notes_on_the_results": {"notes": ["The gap of these bands, 0.23 eV, is well under HSE06's, 0.45, so their edges may be other states than the real ones, or have other shapes.", "The magnetic cell is twice as large as the crystal's primitive cell. That folds the bands, so the next band can be the same one, brought from another wavevector.", "The remaining notes are on the crystal's structure and ground state.", "In its magnetic order, a distortion strains the crystal by up to 0.2% and shifts atoms by up to 0.01 Å, which is averaged out in the structure that is given.", "In r²SCAN+rVV10, a gap as narrow as this crystal's is often half the real one, or less."], "on_the_method": {"known_error": "We have no test on magnets or on bands as narrow as its electrons', whose masses depend strongly on the functional, and whose real carriers often hop as small polarons."}}, "run_times": {"this_property": ["r²SCAN+rVV10 single point with band energies, 6 runs (22 atoms, 48 k-points, spin-polarised): from 52 s (bands at 1 k-point) to 5.3 min (bands at 320 k-points) on 16 vCPUs, summing to 16 min.", "BoltzTraP2, band interpolation and Boltzmann transport (22 atoms, 14 bands, 549 irreducible k-points): 5 s on 4 vCPUs (AMD EPYC).", "Together these used 4.2 vCPU-hours."]}}